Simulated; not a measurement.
{"molecule": "AlMe2(NSi2H6)", "what": "The cross section and rate for the ionisation of (disilylamido)dimethylaluminium by electrons, with its polarisability, in the gas", "formula": "C2H12AlNSi2", "ligands": {"Me": "methyl", "NSi2H6": "disilylamido"}, "about": "Each species is calculated as one molecule in vacuum, in its lowest form found. Molecules are chosen to fill series, and some have never been made.", "series": ["The ions of MMe2(NSi2H6), in the gas", "The ions of AlMe2X, in the gas"], "method": {"structure": "The lowest form found of the neutral, a singlet, from starts that the learned potential OrbMol-v2 proposed. It was relaxed in ωB97X-D3(BJ), in PySCF.", "cross_section": "The binary-encounter-Bethe (BEB) model of Kim and Rudd (Phys. Rev. A 50, 3954), a formula with no fitted constant, on the binding and kinetic energies of Hartree–Fock orbitals from PySCF 2.15.1. Those are in def2-TZVP. The level with the largest share (97%) of the orbital that ωB97X-D3(BJ)'s ion lacks is moved to ωB97M-V's vertical ionisation energy, as is any that lies above that, and the others keep Hartree–Fock's energies, which are often too deep. The rates depend strongly on those levels, so they're rougher than the peak. It's the total over all the ions that a collision gives, but leaves out excitation followed by autoionisation. Orbitals of like energies are listed together. Atoms beyond Ne have that basis uncontracted, and SBKJC core potentials, after Huo and Kim (Chem. Phys. Lett. 319, 576). Ionisation from those cores is left out.", "on_G₀W₀'s_levels": "The same sum, on ωB97X-D3(BJ)'s orbitals in that basis, with their binding energies from PySCF's G₀W₀ (density-fitted, by analytic continuation), and with no level moved. Each estimates a band of the photoelectron spectrum, without spin–orbit coupling, though beyond about 20 eV a real band often breaks up into satellites. Levels that DFT puts deeper than 40 eV only keep DFT's energies, and are marked so. A level's make-up is Löwdin's, in the free atoms' orbitals.", "dipole_and_polarisability": "ωB97M-V without its VV10 term, in PySCF, with all electrons in x2c-TZVPPall and diffuse functions. The polarisability is the electronic part alone, from the dipole in small static fields."}, "checks_against_measurements": ["On 13 measured peak cross sections of main-group molecules (etchants, CO2 and halides of Si, Ga, Ge and Sn), BEB on Hartree–Fock's levels is off by a mean of 1.54 Å² (20.6%), and it misses the limits that were set beforehand (20% in values, 50% in their differences, and 85% of those with the right sign). Its mean signed error is -9.8%, and its largest is 3.71 Å². Its differences between related molecules are 38% off, and 10 of the 11 that are clearly not zero have the right sign. On those 13, BEB on G₀W₀'s levels is off by 22.7%, and misses the limits too. On 7 more (alcohols, oxides of nitrogen and C2H2), which are too few to judge, the two are off by 12.5% and 20.6%, or 16.1% and 19.5% with a rough value for SiMe4.", "The rates, and the cross sections away from the peak, aren't checked.", "On 240 measured photoelectron bands up to 20 eV, of 50 small closed-shell molecules with no metal (matched in order), G₀W₀ is off by a mean of 0.24 eV (1.6%) and at most 1.0 eV, which passes the limit of 3% that was set beforehand. On 58 measured first bands of closed shells, many with heavy atoms, G₀W₀ is off by a mean of 0.15 eV (1.3%) and at most 0.5 eV, which passes the limit of 3% that was set beforehand. Radicals' aren't checked.", "On 16 measured polarisabilities (of hydrides, halides, three metallocenes and OsO4), ωB97M-V is off by a mean of 0.31 Å³ (3.6%), which passes the limit of 6% that was set beforehand, as do its trends. It had no case like this one, so this counts as unchecked."], "vertical_ionisation_energy_eV": {"ωB97M-V": 9.59, "PBE0-D3(BJ)": 9.28, "r²SCAN-D4": 9.05, "B2GP-PLYP-D3(BJ)": 9.63, "CCSD(T)": 9.74}, "Hartree–Fock_orbitals_[binding_eV,kinetic_eV,electrons]": [[10.7, 31.1, 2, "moved to the ionisation energy"], [11.0, 28.0, 2], [12.1, 28.6, 2], [12.5, 18.2, 2], [12.9, 15.0, 2], [13.2, 17.9, 2], [14.1, 20.1, 2], [14.2, 28.8, 2], [14.7, 24.1, 8], [15.8, 23.3, 2], [18.7, 15.6, 2], [19.8, 14.5, 2], [25.0, 31.8, 4], [30.0, 45.5, 2], [304.6, 435.9, 4], [422.3, 601.9, 2]], "BEB_cross_section_Å²": {"10 eV": 0.0597, "12 eV": 0.486, "15 eV": 2.31, "20 eV": 6.98, "30 eV": 13.4, "50 eV": 18.0, "70 eV": 18.6, "100 eV": 17.7, "200 eV": 13.5, "500 eV": 7.7, "1000 eV": 4.61}, "its_peak": {"eV": 68, "Å²": 18.6}, "BEB_rate_coefficient_for_Maxwellian_electrons_m³_per_s": {"kT = 2 eV": {"value": 3.7e-16, "with_the_methods'_highest_and_lowest_ionisation_energies": [3.6e-16, 4.4e-16]}, "kT = 3 eV": {"value": 3.4e-15, "with_the_methods'_highest_and_lowest_ionisation_energies": [3.3e-15, 3.7e-15]}, "kT = 5 eV": {"value": 2.4e-14, "with_the_methods'_highest_and_lowest_ionisation_energies": [2.4e-14, 2.5e-14]}, "kT = 10 eV": {"value": 1.3e-13, "with_the_methods'_highest_and_lowest_ionisation_energies": [1.3e-13, 1.3e-13]}}, "on_G₀W₀'s_levels": {"G₀W₀_levels_[binding_eV,kinetic_eV,electrons,make-up]": [[10.0, 32.0, 2, "58% N 2p, 32% H 1s"], [10.4, 28.8, 2, "74% C 2p"], [11.3, 30.0, 2, "32% N 2p, 27% C 2p"], [11.9, 18.7, 2, "59% H 1s, 30% Si 3p"], [12.4, 15.1, 2, "60% H 1s, 36% Si 3p"], [12.6, 18.3, 2, "37% H 1s, 30% C 2p"], [13.2, 21.8, 2, "33% H 1s, 28% Si 3p"], [13.3, 27.7, 2, "34% N 2p, 28% H 1s"], [14.0, 24.3, 8, "51% C 2p, 35% H 1s"], [14.6, 22.9, 2, "33% N 2p, 21% H 1s"], [17.3, 16.3, 2, "38% H 1s, 32% Si 3s"], [18.2, 14.2, 2, "41% Si 3s, 30% H 1s"], [22.0, 32.6, 4, "51% C 2s, 38% H 1s"], [25.3, 45.1, 2, "62% N 2s"], [278.8, 435.5, 4, "99% C 1s", "DFT's"], [391.2, 601.4, 2, "100% N 1s", "DFT's"]], "BEB_cross_section_Å²": {"12 eV": 0.56, "15 eV": 3.07, "20 eV": 8.29, "30 eV": 15.2, "50 eV": 19.9, "70 eV": 20.4, "100 eV": 19.3, "200 eV": 14.6, "500 eV": 8.26, "1000 eV": 4.93}, "its_peak": {"eV": 65, "Å²": 20.4}, "BEB_rate_coefficient_for_Maxwellian_electrons_m³_per_s": {"kT = 2 eV": 4.5e-16, "kT = 3 eV": 4.1e-15, "kT = 5 eV": 2.9e-14, "kT = 10 eV": 1.5e-13}, "agreement": "Its first level, at 10.01 eV, is 4% above ωB97M-V's vertical ionisation energy. Its peak is 10% above that on Hartree–Fock's levels, and its rate at kT = 3 eV is 20% above theirs."}, "in_ωB97M-V": {"dipole_moment_D": 1.31, "mean_polarisability_Å³": 16.3}, "atoms_in_ωB97X-D3(BJ)_Å": "Al 0.000 0.000 0.000; C -0.182 -0.045 1.940; H 0.666 0.442 2.449; H -1.109 0.442 2.288; H -0.222 -1.088 2.303; C 1.663 0.349 -0.949; H 1.600 1.278 -1.541; H 2.516 0.451 -0.258; H 1.902 -0.457 -1.664; Si -1.600 -0.295 -2.648; N -1.508 -0.328 -0.926; Si -2.959 -0.694 -0.061; H -1.925 -1.636 -3.209; H -0.294 0.142 -3.205; H -2.652 0.649 -3.118; H -3.470 0.481 0.697; H -4.008 -1.112 -1.032; H -2.749 -1.799 0.912", "run_times": ["ωB97X-D3(BJ) relaxations of a neutral species, with its vibrations, and its single points in four functionals and with spin–orbit coupling, and its ions at that structure, its Hartree–Fock orbitals and its dipole in small fields, in PySCF (18 atoms): 579 s on 8 vCPUs (Intel Xeon).", "ωB97X-D3(BJ) single points of a neutral and its cation, with the neutral's Hartree–Fock orbitals and G0W0 levels, in PySCF (18 atoms): 126 s on 4 vCPUs (Intel Xeon)."]}